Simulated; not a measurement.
{"formula": "FeCo6Ga3", "space_group": "P2_1/m", "property": "electric field gradients and quadrupole couplings", "method": {"name": "r²SCAN", "program": "dft", "known_error": "In our tests on 74 crystals, none a known magnet or with a U, 83 quadrupole couplings lay typically 10% from the measured ones, but small ones can be far off, and in four salts with nearly degenerate d orbitals Fe's Mössbauer splittings were mostly 1.6 to 3 times too large."}, "notes": ["The gradients are for atoms at rest. Vzz is the tensor's principal value of largest size. A coupling is the size of eQVzz/h, for the isotope's tabulated quadrupole moment Q (Stone, IAEA, INDC(NDS)-0833, 2021). A site's number counts its element's sites in the structure's order.", "The gradients are those of the magnetic state, whose order, uneven filling of the orbitals or slight distortion can give a site a gradient or an asymmetry that the structure's symmetry forbids. Where it makes a site's atoms differ, the largest is given. An NQR line leaves out the hyperfine field of that order, which would split it.", "The remaining notes are on the crystal's structure and ground state.", "r²SCAN puts the magnetic metals Cr, Fe and Co too low in energy beside many of their compounds, so one that has been made can seem unstable, most of all where that element is among its competing phases.", "r²SCAN can give a metal moments that are too large, or that the real one lacks, and can choose the wrong order."], "caution": "Some of these results are doubtful; see the notes after them.", "values": {"sites": {"Fe": {"Vzz_1e21_V_per_m2": 1.53, "asymmetry": 0.13}, "Co1": {"Vzz_1e21_V_per_m2": -2.4, "asymmetry": 0.3, "isotope": "59Co", "quadrupole_coupling_size_MHz": 24.3, "highest_NQR_line_MHz": 5.17}, "Co2": {"Vzz_1e21_V_per_m2": 2.57, "asymmetry": 0.55, "isotope": "59Co", "quadrupole_coupling_size_MHz": 26.1, "highest_NQR_line_MHz": 5.43}, "Co3": {"Vzz_1e21_V_per_m2": 1.12, "asymmetry": 0.28, "isotope": "59Co", "quadrupole_coupling_size_MHz": 11.3, "highest_NQR_line_MHz": 2.41}, "Co4": {"Vzz_1e21_V_per_m2": -1.94, "asymmetry": 0.7, "isotope": "59Co", "quadrupole_coupling_size_MHz": 19.7, "highest_NQR_line_MHz": 4.0}, "Co5": {"Vzz_1e21_V_per_m2": 1.27, "asymmetry": 0.74, "isotope": "59Co", "quadrupole_coupling_size_MHz": 12.9, "highest_NQR_line_MHz": 2.61}, "Co6": {"Vzz_1e21_V_per_m2": -1.27, "asymmetry": 0.79, "isotope": "59Co", "quadrupole_coupling_size_MHz": 12.9, "highest_NQR_line_MHz": 2.57}, "Ga1": {"Vzz_1e21_V_per_m2": 0.57, "asymmetry": 0.26, "Vzz_axis": "at 88° to its shortest bond (to Co)", "isotope": "69Ga", "quadrupole_coupling_size_MHz": 2.37, "highest_NQR_line_MHz": 1.2}, "Ga2": {"Vzz_1e21_V_per_m2": -2.83, "asymmetry": 0.22, "Vzz_axis": "at 38° to its shortest bond (to Co)", "isotope": "69Ga", "quadrupole_coupling_size_MHz": 11.7, "highest_NQR_line_MHz": 5.9}, "Ga3": {"Vzz_1e21_V_per_m2": -1.52, "asymmetry": 0.93, "Vzz_axis": "at 55° to its shortest bond (to Co)", "isotope": "69Ga", "quadrupole_coupling_size_MHz": 6.27, "highest_NQR_line_MHz": 3.56}}}, "structure": {"cell": {"a": 6.975, "b": 4.037, "c": 8.573, "beta": 106.34}, "sites": [["Fe", "2e", 0.0487, 0.25, 0.4007], ["Co", "2e", 0.1396, 0.25, 0.6966], ["Co", "2e", 0.3399, 0.25, 0.2983], ["Co", "2e", 0.5528, 0.25, 0.8979], ["Co", "2e", 0.7576, 0.25, 0.5062], ["Co", "2e", 0.8472, 0.25, 0.801], ["Co", "2e", 0.9572, 0.25, 0.1014], ["Ga", "2e", 0.2505, 0.25, -0.0007], ["Ga", "2e", 0.4482, 0.25, 0.6006], ["Ga", "2e", 0.6535, 0.25, 0.2016]], "relaxed_in": "r²SCAN", "starting_structure": "a calculated one from the Alexandria database"}, "ground_state": {"method": "r²SCAN", "program": "dft", "energy_above_hull_meV_per_atom": 28, "magnetic_order": "ferromagnetic"}, "notes_on_the_results": {"notes": ["At Ga1, a coarser mesh of k-points changes the gradient by 7%.", "By Löwdin's projections, Ga1's p orbital along the axis of Vzz holds 0.91 electrons, and the two across it 0.91 each on average; Ga2's p orbital along the axis of Vzz holds 0.99 electrons, and the two across it 0.84 each on average; Ga3's p orbital along the axis of Vzz holds 0.92 electrons, and the two across it 0.83 each on average. These counts move charge from anions to cations, so they compare only between sites with like neighbours, and to about 0.03 electron. In our tests an imbalance of under 0.2 electron followed the gradient poorly.", "At Fe, Co1, Co2, Co3, Co4, Co5 and Co6, a coarser mesh of k-points may change the gradient by up to a quarter, or by 0.04 × 10²¹ V/m² where it is small.", "Where the asymmetry is near 1, Vzz's sign and axis say little."]}, "run_times": {"this_property": ["r²SCAN single point with electric field gradients, 2 runs (20 atoms, spin-polarised): 2.4 min (360 k-points) and 4.1 min (840 k-points) on 16 vCPUs (AMD EPYC).", "r²SCAN single point (20 atoms, 360 k-points, spin-polarised): 2.7 min on 16 vCPUs (AMD EPYC).", "Together these used 2.4 vCPU-hours."]}}